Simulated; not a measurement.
{"formula": "Sr2MgSn2", "space_group": "C2/m", "property": "Mössbauer parameters", "of": {"nucleus": "119Sn"}, "method": {"name": "r²SCAN", "program": "dft", "known_error": "In our tests its isomer shifts missed 27 measured ones by 0.12 mm/s on average, and its splittings were typically a quarter off, and too large for tin(II)."}, "notes": ["The parameters are for atoms at rest. Velocities are for the γ ray of 23.87 keV. The splitting has the sign of eQVzz, for the excited level's tabulated quadrupole moment Q of −132 mb (Stone, IAEA, INDC(NDS)-0833, 2021). A site's number counts its element's sites in the structure's order.", "The isomer shift is against CaSnO₃ or SnO₂, from the density at the nucleus by a straight line that is fitted to the measured shifts of 27 sites. How well it ranks similar crystals hasn't been tested.", "Spin–orbit coupling is left out, which can move the gradients at and beside Sn. In our tests it moved some heavy elements' by next to nothing, and Bi's in Bi₂Se₃ by over half."], "values": {"sites": {"Sn1": {"isomer_shift_mm_per_s": 1.88, "quadrupole_splitting_mm_per_s": -1.63, "Vzz_1e21_V_per_m2": 19.5, "asymmetry": 0.25, "Vzz_axis": "towards a neighbouring Sn"}, "Sn2": {"isomer_shift_mm_per_s": 1.92, "quadrupole_splitting_mm_per_s": -1.71, "Vzz_1e21_V_per_m2": 19.2, "asymmetry": 0.69, "Vzz_axis": "towards a neighbouring Sn"}}, "mean_isomer_shift_mm_per_s": 1.9}, "structure": {"cell": {"a": 12.314, "b": 5.018, "c": 11.842, "beta": 119.32}, "sites": [["Sr", "4i", 0.0026, 0, 0.1752], ["Sr", "4i", 0.1798, 0, 0.5997], ["Mg", "4i", 0.282, 0, 0.1331], ["Sn", "4i", 0.3619, 0, 0.9314], ["Sn", "4i", 0.4815, 0, 0.6175]], "relaxed_in": "r²SCAN", "starting_structure": "a calculated one from the Alexandria database"}, "ground_state": {"method": "r²SCAN", "program": "dft", "energy_above_hull_meV_per_atom": 37, "magnetic_order": "none"}, "notes_on_the_results": {"notes": ["By Löwdin's projections, Sn1's valence shell holds 1.44 s and 3.54 p electrons, of which the p orbital along the axis of Vzz holds 0.93 electrons, and the two across it 1.30 each on average; Sn2's valence shell holds 1.38 s and 3.31 p electrons, of which the p orbital along the axis of Vzz holds 0.87 electrons, and the two across it 1.22 each on average. These counts move charge from anions to cations, so they compare only between sites with like neighbours, and to about 0.03 electron. In our tests such counts followed large changes of a gradient, but not always those of about 10%. In a few test crystals an s electron was worth about +3.6 mm/s of shift, and a p electron −0.4."]}, "run_times": {"this_property": ["r²SCAN single point with electric field gradients, 2 runs (10 atoms): 23 s (675 k-points) and 29 s (1,280 k-points) on 16 vCPUs (AMD EPYC).", "r²SCAN single point (10 atoms, 300 k-points): 16 s on 16 vCPUs (AMD EPYC).", "Together these used 18 vCPU-minutes."]}}